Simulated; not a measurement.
{"formula": "La2Ru2I", "space_group": "P6_3/mmc", "property": "relaxed structure and formation energy", "method": {"name": "r²SCAN+rVV10", "program": "dft", "known_error": "On compounds with a large volume per atom in our tests, it missed measured formation enthalpies by 0.06 eV per atom and volumes by 1.7% on average. Its competing phases and elements may have used any of our builds. Put on one zero, their energies agreed within 0.13 meV per atom in nine of ten, but about one magnetic run in fifty ended in another state."}, "notes": ["A learned potential took the relaxation's first steps, and DFT finished it. No distortion of lower symmetry was looked for, except any that an order of spins or orbitals brings, so the crystal may be unstable against one.", "The values with spin–orbit coupling rest on a further run, with no atom moved and the spins started along c. All the others leave it out.", "The hull is built from a list of measured and predicted phases of these elements, in the same method. Most of those were relaxed by a learned potential and then loosely by DFT, which in a few left the potential's cell as it was.", "In our tests the cohesive energies of 22 transition metals missed by 0.4 eV per atom on average, and a compound carries its elements' errors in proportion.", "The states at the Fermi level are averaged over about 0.1 eV.", "The formation energy is relative to double hcp La, hcp Ru and solid I₂.", "Our list of phases has no other structure of this formula, so none was compared.", "The relaxed crystal is itself among the listed phases, one from the Materials Project.", "The magnetic orders were compared without spin–orbit coupling, which is strong on Ru, and can change which is lowest.", "r²SCAN+rVV10 can give a metal moments that are too large, or that the real one lacks, and can choose the wrong order."], "caution": "Some of these results are doubtful; see the notes after them.", "values": {"formation_energy_eV_per_atom": -0.69, "energy_above_hull_meV_per_atom": 1, "cohesive_energy_eV_per_atom": 5.35, "band_gap_eV": 0.0, "states_at_fermi_level_per_eV_per_atom": 0.31, "unenhanced_sommerfeld_coefficient_mJ_per_K2_per_mol_of_atoms": 0.74, "density_g_per_cm3": 7.05, "volume_Å3_per_atom": 28.57, "magnetic_order": "ferromagnetic", "kind_of_order_is_decided_in_this_method": false, "net_moment_μB_per_formula_unit": 1.27, "formation_energy_with_spin_orbit_eV_per_atom": -0.685, "band_gap_with_spin_orbit_eV": 0.0, "states_at_fermi_level_with_spin_orbit_per_eV_per_atom": 0.34, "dimensions_of_bonding": 3, "is_polar": false, "nearest_neighbours_Å": {"Ru–Ru": 2.5, "La–Ru": 3.06, "La–I": 3.56}, "neighbours": {"La": "6 Ru (3 at 3.06 and 3 at 3.19 Å), 3 I at 3.56 Å and 1 La at 3.77 Å", "Ru": "3 Ru at 2.50 Å and 6 La (3 at 3.06 and 3 at 3.19 Å)", "I": "6 La at 3.56 Å [ILa₆ trigonal prism]"}, "lowest_mixture_of_other_formulas": [{"formula": "La2RuI", "space_group": "R-3m", "share_of_atoms": 0.8, "formation_energy_eV_per_atom": -0.863, "structure_is_from": "OQMD"}, {"formula": "Ru", "share_of_atoms": 0.2}], "energy_above_that_mixture_meV_per_atom": 1}, "structure": {"cell": {"a": 4.315, "c": 17.721}, "sites": [["La", "4e", 0, 0, 0.1063], ["Ru", "4f", "1/3", "2/3", 0.5059], ["I", "2c", "1/3", "2/3", 0.25]], "relaxed_in": "r²SCAN+rVV10", "before_relaxation": {"source": "a calculated one from the Materials Project", "space_group": "P6_3/mmc", "cell": {"a": 4.336, "c": 17.868}, "sites": [["La", "4e", 0, 0, 0.1051], ["Ru", "4f", "1/3", "2/3", 0.506], ["I", "2c", "1/3", "2/3", 0.25]]}}, "notes_on_the_results": {"notes": ["Through its 3 I, La shares a face with 1 La, and corners with 12 La (La–I–La 75 to 139°). That count leaves out Ru.", "The magnetic order is undecided, since the lowest states are too close to rank with confidence."]}, "run_times": {"relaxation_and_ground_state": ["r²SCAN+rVV10 single point, 2 runs (10 atoms): 21 s (243 k-points, light settings) and 34 s (54 k-points, spin-polarised) on 4 vCPUs (Intel Xeon).", "r²SCAN+rVV10 single point, 13 runs (spin-polarised): from 11 s (10 atoms, 243 k-points, light settings) to 3.4 min (40 atoms, 144 k-points, light settings) on 16 vCPUs, summing to 8.9 min.", "r²SCAN+rVV10 relaxation (10 atoms, 243 k-points, spin-polarised, 6 steps): 26 s on 16 vCPUs (Intel Xeon).", "r²SCAN+rVV10 single point, 2 runs (10 atoms, 243 k-points, spin-polarised, light settings): 76 to 83 s each on 16 vCPUs (Intel Xeon).", "r²SCAN+rVV10 single point with band energies (10 atoms, 432 k-points, bands at 90 k-points, spin-polarised): 33 s on 16 vCPUs (Intel Xeon).", "r²SCAN+rVV10 single point with density of states (10 atoms, 98 k-points, 784-point k-mesh for the density of states, spin-polarised): 27 s on 16 vCPUs (Intel Xeon).", "r²SCAN+rVV10+SOC single point with density of states (10 atoms, 98 k-points, 784-point k-mesh for the density of states): 46 s on 16 vCPUs (Intel Xeon).", "Together these used 3.7 vCPU-hours."]}}